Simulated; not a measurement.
{"formula": "RbAsF6", "space_group": "R-3", "property": "electric field gradients and quadrupole couplings", "method": {"name": "r²SCAN", "program": "dft", "known_error": "In our tests on 74 crystals, 83 quadrupole couplings of various elements lay typically 10% from the measured ones, and within 25% four times in five, though small ones can be far off."}, "notes": ["The gradients are for atoms at rest. Vzz is the tensor's principal value of largest size. A coupling is the size of eQVzz/h, for the isotope's tabulated quadrupole moment Q (Stone, IAEA, INDC(NDS)-0833, 2021).", "The remaining notes are on the crystal's structure and ground state.", "The gap of a halide in r²SCAN is typically 25 to 35% too narrow, by our tests."], "structure": {"cell": {"a": 7.459, "c": 7.481}, "sites": [["Rb", "3a", 0, 0, 0], ["As", "3b", 0, 0, 0.5], ["F", "18f", 0.0612, 0.2126, 0.6357]], "relaxed_in": "r²SCAN", "starting_structure": "a calculated one from the Materials Project"}, "values": {"sites": {"Rb": {"Vzz_1e21_V_per_m2": 1.18, "asymmetry": 0.0, "isotope": "87Rb", "quadrupole_coupling_size_MHz": 3.8, "highest_NQR_line_MHz": 1.9}, "As": {"Vzz_1e21_V_per_m2": -0.37, "asymmetry": 0.0, "Vzz_axis": "along c", "isotope": "75As", "quadrupole_coupling_size_MHz": 2.77, "highest_NQR_line_MHz": 1.39}, "F": {"Vzz_1e21_V_per_m2": 19.6, "asymmetry": 0.07}}}, "ground_state": {"method": "r²SCAN", "program": "dft", "energy_above_hull_meV_per_atom": 0, "magnetic_order": "none"}, "notes_on_the_results": {"notes": ["By Löwdin's projections, As's p orbital along the axis of Vzz holds 0.57 electrons, and the two across it 0.56 each on average. These counts move charge from anions to cations, so they compare only between sites with like neighbours, and to about 0.03 electron. In our tests an imbalance of under 0.2 electron followed the gradient poorly."]}, "run_times": {"this_property": ["r²SCAN single point with electric field gradients (8 atoms, 320 k-points): 7 s on 4 vCPUs (AMD EPYC).", "r²SCAN single point (8 atoms, 320 k-points): 6 s on 4 vCPUs (AMD EPYC).", "Together these used 52 vCPU-seconds."]}}